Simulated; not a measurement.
{"formula": "Ba4Ga4SnSe12", "space_group": "P-42_1c", "property": "infrared spectrum", "method": {"name": "r²SCAN+rVV10, from the harmonic vibrations at Γ and the Born charges, with the response to a field in r²SCAN", "program": "dft", "known_error": "In our tests of r²SCAN on 200 measured infrared and Raman lines of 41 crystals, half of the frequencies were within 1.6% and nine in ten within 7%, soft ones worst, but no intensity was compared with a measurement."}, "notes": ["By symmetry, the optical modes are 15A1 + 16B1, seen in Raman spectra alone; 15B2 + 31E, seen in both Raman and infrared spectra; and 15A2, seen in neither.", "Only a few kinds of bond are examined in naming a mode's motion, so it may also stretch others.", "The lines are at their harmonic, transverse frequencies. Stability away from Γ wasn't calculated. Intensities are areas, averaged over directions and for a mole of the formula as it's written. A relative one has the largest as 100, and is null where symmetry forbids the line. Brackets give the direction of the field that is absorbed. Only the main shares of the kinetic energy are given.", "The values leave out spin–orbit coupling.", "The remaining notes are on the crystal's structure and ground state.", "The gap in r²SCAN+rVV10 is typically 20 to 30% too narrow, by our tests.", "With spin–orbit coupling a gap in r²SCAN+rVV10 is usually too narrow, so it needn't be nearer the real one than the gap without."], "caution": "The crystal's structure or ground state is in some doubt; see the notes after the results.", "structure": {"cell": {"a": 13.663, "c": 6.487}, "sites": [["Ba", "8e", 0.0207, 0.3062, 0.4534], ["Ga", "8e", 0.1431, 0.7556, 0.9477], ["Sn", "2a", 0, 0, 0], ["Se", "8e", 0.0138, 0.6417, 0.9559], ["Se", "8e", 0.0919, 0.8947, 0.7422], ["Se", "8e", 0.1961, 0.794, 0.2924]], "relaxed_in": "r²SCAN+rVV10", "starting_structure": "a measured one from the Crystallography Open Database"}, "values": {"infrared_active_lines": 46, "strongest_line_cm-1": 225, "its_intensity_km_per_mol": 717, "total_intensity_km_per_mol": 3960, "highest_polar_longitudinal_frequency_cm-1": 286, "lines": [{"frequency_cm-1": 32, "symmetry": "E (⊥ c)", "relative_intensity": 0, "raman_active": true, "kinetic_energy": "Se 44%, Ba 38%"}, {"frequency_cm-1": 33, "symmetry": "A2", "relative_intensity": null, "raman_active": false, "kinetic_energy": "Ba 49%, Se 43%"}, {"frequency_cm-1": 35, "symmetry": "B1", "relative_intensity": null, "raman_active": true, "kinetic_energy": "Se 47%, Ba 46%"}, {"frequency_cm-1": 37, "symmetry": "A1", "relative_intensity": null, "raman_active": true, "kinetic_energy": "Ba 53%, Se 39%"}, {"frequency_cm-1": 41, "symmetry": "E (⊥ c)", "relative_intensity": 0, "raman_active": true, "kinetic_energy": "Se 57%, Ba 22%, Ga 20%"}, {"frequency_cm-1": 47, "symmetry": "E (⊥ c)", "relative_intensity": 0, "raman_active": true, "kinetic_energy": "Se 50%, Ba 31%, Sn 16%"}, {"frequency_cm-1": 47, "symmetry": "B1", "relative_intensity": null, "raman_active": true, "kinetic_energy": "Ba 48%, Se 37%, Ga 15%"}, {"frequency_cm-1": 50, "symmetry": "B2 (∥ c)", "relative_intensity": 5, "raman_active": true, "kinetic_energy": "Ba 47%, Se 46%"}, {"frequency_cm-1": 50, "symmetry": "B1", "relative_intensity": null, "raman_active": true, "kinetic_energy": "Se 46%, Ba 26%, Sn 23%"}, {"frequency_cm-1": 51, "symmetry": "E (⊥ c)", "relative_intensity": 0, "raman_active": true, "kinetic_energy": "Ba 69%, Se 25%"}, {"frequency_cm-1": 52, "symmetry": "A1", "relative_intensity": null, "raman_active": true, "kinetic_energy": "Se 47%, Ba 35%, Ga 18%"}, {"frequency_cm-1": 58, "symmetry": "A2", "relative_intensity": null, "raman_active": false, "kinetic_energy": "Ba 62%, Se 34%"}, {"frequency_cm-1": 60, "symmetry": "E (⊥ c)", "relative_intensity": 0, "raman_active": true, "kinetic_energy": "Se 42%, Ba 41%, Ga 15%"}, {"frequency_cm-1": 62, "symmetry": "A1", "relative_intensity": null, "raman_active": true, "kinetic_energy": "Se 64%, Ba 22%"}, {"frequency_cm-1": 63, "symmetry": "B2 (∥ c)", "relative_intensity": 0, "raman_active": true, "kinetic_energy": "Se 45%, Sn 28%, Ba 22%"}, {"frequency_cm-1": 65, "symmetry": "E (⊥ c)", "relative_intensity": 0, "raman_active": true, "kinetic_energy": "Se 50%, Ba 29%"}, {"frequency_cm-1": 65, "symmetry": "B1", "relative_intensity": null, "raman_active": true, "kinetic_energy": "Se 46%, Ba 38%"}, {"frequency_cm-1": 67, "symmetry": "A2", "relative_intensity": null, "raman_active": false, "kinetic_energy": "Ba 70%, Se 27%"}, {"frequency_cm-1": 69, "symmetry": "E (⊥ c)", "relative_intensity": 0, "raman_active": true, "kinetic_energy": "Ba 61%, Se 23%"}, {"frequency_cm-1": 71, "symmetry": "B2 (∥ c)", "relative_intensity": 0, "raman_active": true, "kinetic_energy": "Ba 60%, Se 35%"}, {"frequency_cm-1": 73, "symmetry": "A1", "relative_intensity": null, "raman_active": true, "kinetic_energy": "Ba 64%, Se 22%"}, {"frequency_cm-1": 75, "symmetry": "E (⊥ c)", "relative_intensity": 0, "raman_active": true, "kinetic_energy": "Se 58%, Sn 21%, Ba 16%"}, {"frequency_cm-1": 75, "symmetry": "B2 (∥ c)", "relative_intensity": 0, "raman_active": true, "kinetic_energy": "Se 53%, Ga 36%"}, {"frequency_cm-1": 77, "symmetry": "B1", "relative_intensity": null, "raman_active": true, "kinetic_energy": "Se 44%, Ba 41%"}, {"frequency_cm-1": 78, "symmetry": "A2", "relative_intensity": null, "raman_active": false, "kinetic_energy": "Se 53%, Ba 36%"}, {"frequency_cm-1": 81, "symmetry": "A1", "relative_intensity": null, "raman_active": true, "kinetic_energy": "Se 70%, Ga 15%"}, {"frequency_cm-1": 83, "symmetry": "A2", "relative_intensity": null, "raman_active": false, "kinetic_energy": "Se 76%, Ga 20%"}, {"frequency_cm-1": 84, "symmetry": "E (⊥ c)", "relative_intensity": 2, "raman_active": true, "kinetic_energy": "Se 55%, Ba 19%, Ga 17%"}, {"frequency_cm-1": 85, "symmetry": "E (⊥ c)", "relative_intensity": 3, "raman_active": true, "kinetic_energy": "Se 60%, Ba 28%"}, {"frequency_cm-1": 89, "symmetry": "A1", "relative_intensity": null, "raman_active": true, "kinetic_energy": "Se 74%, Ba 16%"}, {"frequency_cm-1": 90, "symmetry": "B2 (∥ c)", "relative_intensity": 1, "raman_active": true, "kinetic_energy": "Se 56%, Ga 26%"}, {"frequency_cm-1": 92, "symmetry": "B1", "relative_intensity": null, "raman_active": true, "kinetic_energy": "Se 69%, Ba 15%"}, {"frequency_cm-1": 93, "symmetry": "E (⊥ c)", "relative_intensity": 12, "raman_active": true, "kinetic_energy": "Se 72%"}, {"frequency_cm-1": 93, "symmetry": "A2", "relative_intensity": null, "raman_active": false, "kinetic_energy": "Se 82%"}, {"frequency_cm-1": 94, "symmetry": "E (⊥ c)", "relative_intensity": 23, "raman_active": true, "kinetic_energy": "Se 47%, Ba 35%, Ga 17%"}, {"frequency_cm-1": 96, "symmetry": "B2 (∥ c)", "relative_intensity": 0, "raman_active": true, "kinetic_energy": "Se 82%"}, {"frequency_cm-1": 98, "symmetry": "A1", "relative_intensity": null, "raman_active": true, "kinetic_energy": "Se 72%, Ba 15%"}, {"frequency_cm-1": 99, "symmetry": "E (⊥ c)", "relative_intensity": 12, "raman_active": true, "kinetic_energy": "Se 53%, Ba 34%"}, {"frequency_cm-1": 101, "symmetry": "B1", "relative_intensity": null, "raman_active": true, "kinetic_energy": "Se 61%, Ga 26%"}, {"frequency_cm-1": 102, "symmetry": "A2", "relative_intensity": null, "raman_active": false, "kinetic_energy": "Se 63%, Ga 28%"}, {"frequency_cm-1": 102, "symmetry": "E (⊥ c)", "relative_intensity": 12, "raman_active": true, "kinetic_energy": "Se 65%, Ba 17%"}, {"frequency_cm-1": 103, "symmetry": "E (⊥ c)", "relative_intensity": 1, "raman_active": true, "kinetic_energy": "Se 85%"}, {"frequency_cm-1": 104, "symmetry": "B2 (∥ c)", "relative_intensity": 0, "raman_active": true, "kinetic_energy": "Ba 48%, Se 48%"}, {"frequency_cm-1": 108, "symmetry": "A1", "relative_intensity": null, "raman_active": true, "kinetic_energy": "Ba 50%, Se 42%"}, {"frequency_cm-1": 110, "symmetry": "E (⊥ c)", "relative_intensity": 33, "raman_active": true, "kinetic_energy": "Se 55%, Ba 36%"}, {"frequency_cm-1": 111, "symmetry": "B1", "relative_intensity": null, "raman_active": true, "kinetic_energy": "Se 54%, Ba 43%"}, {"frequency_cm-1": 113, "symmetry": "B2 (∥ c)", "relative_intensity": 33, "raman_active": true, "kinetic_energy": "Se 58%, Ba 28%"}, {"frequency_cm-1": 113, "symmetry": "A1", "relative_intensity": null, "raman_active": true, "kinetic_energy": "Se 69%, Ba 16%"}, {"frequency_cm-1": 113, "symmetry": "A2", "relative_intensity": null, "raman_active": false, "kinetic_energy": "Se 64%, Ga 24%"}, {"frequency_cm-1": 115, "symmetry": "E (⊥ c)", "relative_intensity": 2, "raman_active": true, "kinetic_energy": "Se 62%, Ba 22%"}, {"frequency_cm-1": 116, "symmetry": "B2 (∥ c)", "relative_intensity": 22, "raman_active": true, "kinetic_energy": "Se 69%, Ba 17%"}, {"frequency_cm-1": 118, "symmetry": "B1", "relative_intensity": null, "raman_active": true, "kinetic_energy": "Se 72%"}, {"frequency_cm-1": 119, "symmetry": "E (⊥ c)", "relative_intensity": 7, "raman_active": true, "kinetic_energy": "Se 65%, Ba 21%"}, {"frequency_cm-1": 122, "symmetry": "B1", "relative_intensity": null, "raman_active": true, "kinetic_energy": "Se 73%, Ba 17%"}, {"frequency_cm-1": 125, "symmetry": "A2", "relative_intensity": null, "raman_active": false, "kinetic_energy": "Se 64%, Ba 32%"}, {"frequency_cm-1": 125, "symmetry": "A1", "relative_intensity": null, "raman_active": true, "kinetic_energy": "Se 73%"}, {"frequency_cm-1": 126, "symmetry": "B2 (∥ c)", "relative_intensity": 0, "raman_active": true, "kinetic_energy": "Se 77%, Ba 16%"}, {"frequency_cm-1": 126, "symmetry": "E (⊥ c)", "relative_intensity": 0, "raman_active": true, "kinetic_energy": "Se 75%"}, {"frequency_cm-1": 130, "symmetry": "E (⊥ c)", "relative_intensity": 24, "raman_active": true, "kinetic_energy": "Se 67%, Ba 17%"}, {"frequency_cm-1": 137, "symmetry": "B1", "relative_intensity": null, "raman_active": true, "kinetic_energy": "Se 73%, Ga 23%"}, {"frequency_cm-1": 139, "symmetry": "E (⊥ c)", "relative_intensity": 3, "raman_active": true, "kinetic_energy": "Se 70%, Ga 20%"}, {"frequency_cm-1": 140, "symmetry": "A2", "relative_intensity": null, "raman_active": false, "kinetic_energy": "Se 72%, Ga 16%"}, {"frequency_cm-1": 184, "symmetry": "A1", "relative_intensity": null, "raman_active": true, "kinetic_energy": "Se 94%"}, {"frequency_cm-1": 190, "symmetry": "E (⊥ c)", "relative_intensity": 3, "raman_active": true, "kinetic_energy": "Se 92%"}, {"frequency_cm-1": 193, "symmetry": "B2 (∥ c)", "relative_intensity": 0, "raman_active": true, "kinetic_energy": "Se 93%"}, {"frequency_cm-1": 194, "symmetry": "A2", "relative_intensity": null, "raman_active": false, "kinetic_energy": "Se 94%"}, {"frequency_cm-1": 198, "symmetry": "E (⊥ c)", "relative_intensity": 4, "raman_active": true, "kinetic_energy": "Se 92%", "motion": "stretches Ga–Se"}, {"frequency_cm-1": 200, "symmetry": "A1", "relative_intensity": null, "raman_active": true, "kinetic_energy": "Se 97%"}, {"frequency_cm-1": 204, "symmetry": "B1", "relative_intensity": null, "raman_active": true, "kinetic_energy": "Se 96%", "motion": "stretches Ga–Se"}, {"frequency_cm-1": 205, "symmetry": "A2", "relative_intensity": null, "raman_active": false, "kinetic_energy": "Se 98%"}, {"frequency_cm-1": 219, "symmetry": "E (⊥ c)", "relative_intensity": 17, "raman_active": true, "kinetic_energy": "Se 52%, Ga 47%", "motion": "stretches Ga–Se"}, {"frequency_cm-1": 221, "symmetry": "A1", "relative_intensity": null, "raman_active": true, "kinetic_energy": "Se 54%, Ga 46%", "motion": "stretches Ga–Se"}, {"frequency_cm-1": 221, "symmetry": "B2 (∥ c)", "relative_intensity": 56, "raman_active": true, "kinetic_energy": "Se 55%, Ga 45%", "motion": "stretches Ga–Se"}, {"frequency_cm-1": 225, "symmetry": "E (⊥ c)", "relative_intensity": 100, "raman_active": true, "kinetic_energy": "Se 56%, Ga 30%", "motion": "stretches Ga–Se"}, {"frequency_cm-1": 229, "symmetry": "B1", "relative_intensity": null, "raman_active": true, "kinetic_energy": "Ga 58%, Se 42%", "motion": "stretches Ga–Se"}, {"frequency_cm-1": 233, "symmetry": "E (⊥ c)", "relative_intensity": 6, "raman_active": true, "kinetic_energy": "Se 60%, Sn 34%"}, {"frequency_cm-1": 237, "symmetry": "E (⊥ c)", "relative_intensity": 5, "raman_active": true, "kinetic_energy": "Se 46%, Ga 33%, Sn 20%", "motion": "stretches Ga–Se"}, {"frequency_cm-1": 242, "symmetry": "E (⊥ c)", "relative_intensity": 11, "raman_active": true, "kinetic_energy": "Ga 56%, Se 39%", "motion": "stretches Ga–Se"}, {"frequency_cm-1": 244, "symmetry": "A2", "relative_intensity": null, "raman_active": false, "kinetic_energy": "Ga 58%, Se 41%", "motion": "stretches Ga–Se"}, {"frequency_cm-1": 248, "symmetry": "B2 (∥ c)", "relative_intensity": 22, "raman_active": true, "kinetic_energy": "Se 49%, Ga 46%", "motion": "stretches Ga–Se"}, {"frequency_cm-1": 248, "symmetry": "B1", "relative_intensity": null, "raman_active": true, "kinetic_energy": "Se 56%, Ga 24%, Sn 20%", "motion": "stretches Ga–Se"}, {"frequency_cm-1": 249, "symmetry": "E (⊥ c)", "relative_intensity": 1, "raman_active": true, "kinetic_energy": "Ga 55%, Se 44%", "motion": "stretches Ga–Se"}, {"frequency_cm-1": 253, "symmetry": "A1", "relative_intensity": null, "raman_active": true, "kinetic_energy": "Ga 58%, Se 41%", "motion": "stretches Ga–Se"}, {"frequency_cm-1": 255, "symmetry": "B2 (∥ c)", "relative_intensity": 32, "raman_active": true, "kinetic_energy": "Sn 44%, Se 43%"}, {"frequency_cm-1": 259, "symmetry": "A2", "relative_intensity": null, "raman_active": false, "kinetic_energy": "Ga 54%, Se 45%", "motion": "stretches Ga–Se"}, {"frequency_cm-1": 259, "symmetry": "B1", "relative_intensity": null, "raman_active": true, "kinetic_energy": "Ga 52%, Se 44%", "motion": "stretches Ga–Se"}, {"frequency_cm-1": 259, "symmetry": "A2", "relative_intensity": null, "raman_active": false, "kinetic_energy": "Ga 56%, Se 44%", "motion": "stretches Ga–Se"}, {"frequency_cm-1": 260, "symmetry": "E (⊥ c)", "relative_intensity": 30, "raman_active": true, "kinetic_energy": "Ga 56%, Se 44%", "motion": "stretches Ga–Se"}, {"frequency_cm-1": 263, "symmetry": "B1", "relative_intensity": null, "raman_active": true, "kinetic_energy": "Se 38%, Ga 37%, Sn 24%", "motion": "stretches Ga–Se"}, {"frequency_cm-1": 271, "symmetry": "E (⊥ c)", "relative_intensity": 59, "raman_active": true, "kinetic_energy": "Ga 57%, Se 41%", "motion": "stretches Ga–Se"}, {"frequency_cm-1": 276, "symmetry": "A1", "relative_intensity": null, "raman_active": true, "kinetic_energy": "Ga 58%, Se 41%", "motion": "stretches Ga–Se"}, {"frequency_cm-1": 285, "symmetry": "B2 (∥ c)", "relative_intensity": 3, "raman_active": true, "kinetic_energy": "Ga 58%, Se 41%", "motion": "stretches Ga–Se"}]}, "ground_state": {"method": "r²SCAN+rVV10", "program": "dft", "energy_above_hull_meV_per_atom": 0, "magnetic_order": "none"}, "notes_on_the_results": {"notes": ["The Born charges, as means over directions and each element's atoms, are 2.80 for Ba, 2.50 for Ga, 3.03 for Sn and −2.02 for Se. A line's dipole needn't follow from the mean Born charges, since their principal values run from 2.26 to 3.42 for Sn and from −2.89 to −1.20 for Se.", "The remaining notes are on the crystal's structure and ground state.", "The ground state's band edges weren't searched for again with spin–orbit coupling, so its gap with that may be too wide."]}, "run_times": {"this_property": ["r²SCAN+rVV10 finite-difference Γ-point phonons with their ground state (42 atoms, 12 k-points): 11 min on 16 vCPUs (Intel Xeon).", "r²SCAN DFPT permittivity and Born charges with their ground state (42 atoms, 12 k-points, further k-points of its own for the field's response): 3.3 min on 16 vCPUs (AMD EPYC).", "Together these used 3.9 vCPU-hours."]}}